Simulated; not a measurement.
{"material": "amorphous In₇₄W₁₅Sn₁₁ oxide", "family": "amorphous oxide semiconductors", "design": {"base": "In", "second": "Sn", "second_percent": 11, "third": "W", "third_percent": 15, "fourth": null, "fourth_percent": 0}, "nominal_atomic_percent": {"In": 26.62, "O": 64.03, "Sn": 3.96, "W": 5.4}, "method": "One cell of this glass, which learned potentials quenched from the melt and DFT then relaxed. One cell's values scatter about the glass's. Springs kept the hot anions from pairing. So fast a quench leaves more disorder than a real glass has, and the composition may really crystallise or unmix. VASP then calculated the cells in r²SCAN+rVV10 at one k-point, without spin. A cell counts as relaxed if no force is over 0.15 eV/Å. A learned potential proposes how the ions follow a strain or a field, and directions in which it slides are pinned. That can leave one cell's modulus a fifth too high. The moduli are Voigt's averages, an upper bound. Neighbours are counted within 1.32 times the cation's usual distance to its three nearest anions, and their means are over the cations. The mean bond length averages each kind of bond's median. The formation energy is from the elements' crystals and molecules, whose runs had their own cutoff and k-meshes, with no correction. The electrons' responses are plain r²SCAN's. The spectrum is of independent electrons on a finer mesh, with the empty bands raised by HSE06's shift. Tauc's line is fitted where α is 30,000 to 200,000 per cm, and no gap is given where it ends well below the cells' lowest transitions. The index is at 633 nm, from ε∞ in a finite field, with that spectrum's dispersion.", "check_against_measurements": {"summary": "Against measurements on dense films and bulk glasses of oxides and oxynitrides, this method's mean error, and its root-mean-square error in a change, were: density 1% low and 5% (45 cases); Young's modulus 18% low and 21% (29 cases); index 1% high and 3% (34 cases); dielectric constant κ 3% low and 37% (76 cases); Tauc gap 13% low and 23% (31 cases, and 1 with no value). Over amorphous materials of all sorts, they were 1% high and 2% for 50 bond lengths, and 1% high and 13% for 53 coordination numbers. No formation energy or thermal conductivity was compared.", "properties": {"density": {"bar": "met", "least_change_taken_as_resolved": "12%"}, "Young's modulus": {"bar": "missed, with an error in a change of 21% (23% among films), against a bar of 11% and 64% for predicting no change", "least_change_taken_as_resolved": "26%"}, "refractive index": {"bar": "missed, with an error in a change of 4.1% among films, against a bar of 3.5% and 19% for predicting no change", "least_change_taken_as_resolved": "7%"}, "dielectric constant κ": {"bar": "missed, with an error in a change of 37% (45% among films), against a bar of 15% and 90% for predicting no change", "least_change_taken_as_resolved": "57%"}, "mean bond length": {"bar": "missed, with an error in a change of 2.7% among films, against a bar of 2% and 22% for predicting no change", "least_change_taken_as_resolved": "4%"}, "mean coordination number": {"bar": "missed, with an error in a change of 13% (15% among films), against a bar of 10% and 69% for predicting no change", "least_change_taken_as_resolved": "17%"}}}, "atoms_in_the_cell": {"In": 26, "O": 63, "Sn": 3, "W": 6}, "density_g_per_cm3": 7.169, "youngs_modulus_gpa": 104.994, "mean_coordination": 5.6, "mean_bond_length_angstrom": 2.096, "formation_energy_ev_per_atom": -1.895, "bulk_modulus_gpa": 109.95, "shear_modulus_gpa": 39.152, "failures": [], "structure_from_the_learned_potential": {"cubic_cell_side_angstrom": 10.863, "positions_angstrom": {"In": [[8.724, 9.756, 7.846], [2.114, 7.613, 2.28], [7.461, 9.866, 0.087], [0.167, 7.263, 7.635], [8.224, 6.497, 5.821], [2.895, 8.204, 5.353], [0.387, 6.299, 4.487], [0.377, 1.708, 5.615], [1.839, 10.261, 7.895], [7.95, 6.528, 9.441], [2.235, 0.183, 3.082], [7.307, 9.534, 4.695], [4.514, 0.771, 5.467], [0.272, 9.955, 10.557], [3.609, 10.16, 0.447], [3.879, 4.438, 4.455], [9.112, 7.599, 2.035], [2.876, 7.279, 9.378], [0.95, 2.299, 10.36], [8.934, 4.134, 3.472], [3.549, 4.649, 0.408], [0.288, 5.778, 0.134], [8.904, 2.068, 9.578], [10.026, 4.194, 7.436], [5.794, 1.485, 2.747], [2.151, 4.417, 7.909]], "O": [[6.432, 1.458, 6.341], [6.352, 6.46, 7.829], [6.776, 4.739, 9.703], [5.549, 10.657, 10.376], [7.714, 2.731, 0.309], [2.667, 6.364, 4.243], [5.233, 3.183, 1.184], [10.459, 8.967, 8.722], [2.46, 6.47, 0.501], [4.253, 8.089, 2.169], [8.887, 10.357, 5.901], [9.471, 9.496, 0.908], [8.301, 2.913, 7.717], [7.383, 8.337, 6.506], [8.119, 0.227, 9.291], [5.892, 10.801, 4.181], [2.77, 4.128, 2.482], [1.574, 1.684, 1.577], [3.962, 5.412, 9.096], [1.129, 8.387, 4.13], [7.489, 0.416, 1.8], [9.229, 2.01, 5.46], [7.421, 8.524, 9.174], [4.759, 8.164, 9.231], [0.239, 6.765, 2.092], [1.138, 6.069, 9.092], [10.082, 7.744, 5.805], [0.757, 5.535, 6.504], [3.125, 10.212, 4.795], [9.968, 2.477, 2.687], [4.089, 0.429, 2.05], [5.237, 5.586, 3.364], [9.166, 6.127, 7.832], [1.804, 9.603, 1.507], [0.578, 3.983, 1.042], [10.282, 3.626, 9.519], [9.25, 6.547, 0.131], [10.163, 1.066, 0.291], [5.442, 2.501, 8.745], [6.506, 7.711, 3.867], [5.827, 10.212, 7.835], [3.463, 0.987, 9.885], [0.71, 10.612, 6.185], [7.237, 2.863, 4.022], [9.06, 6.277, 3.778], [0.776, 0.608, 9.152], [2.491, 3.525, 9.872], [8.827, 4.497, 5.619], [0.053, 0.124, 3.51], [7.647, 4.909, 1.881], [0.84, 2.897, 7.211], [8.963, 9.221, 3.461], [6.422, 4.207, 6.304], [3.788, 4.4, 6.605], [3.673, 0.583, 7.418], [4.473, 2.436, 4.219], [5.39, 5.784, 0.824], [2.133, 8.2, 7.333], [2.323, 9.27, 9.841], [7.022, 7.896, 1.287], [0.288, 4.321, 3.825], [4.718, 8.113, 6.38], [1.744, 2.112, 4.115]], "Sn": [[9.476, 0.562, 2.124], [10.442, 9.525, 4.86], [5.384, 4.638, 7.921]], "W": [[6.673, 4.134, 0.613], [7.59, 2.728, 5.902], [5.792, 8.333, 7.775], [4.896, 0.81, 8.872], [1.168, 3.199, 2.608], [5.69, 7.039, 2.382]]}}, "structure_relaxed_by_dft": {"cubic_cell_side_angstrom": 10.809, "positions_angstrom": {"In": [[8.702, 9.902, 7.779], [1.876, 7.511, 2.079], [7.328, 9.892, 0.086], [0.161, 7.185, 7.55], [7.963, 6.516, 5.893], [2.944, 8.052, 5.133], [0.454, 6.065, 4.633], [0.513, 1.767, 5.591], [1.837, 10.105, 7.754], [7.787, 6.568, 9.265], [2.246, 0.144, 3.041], [7.32, 9.457, 4.587], [4.519, 0.687, 5.395], [0.32, 9.418, 10.501], [3.563, 10.173, 0.385], [3.791, 4.295, 4.545], [9.052, 7.59, 1.864], [2.94, 7.099, 9.515], [0.934, 2.071, 10.134], [9.009, 4.152, 3.388], [3.625, 4.483, 0.512], [10.674, 5.473, 10.64], [8.638, 2.253, 9.618], [9.926, 4.08, 7.318], [5.801, 1.531, 2.676], [2.125, 4.339, 8.007]], "O": [[6.506, 1.361, 6.294], [6.358, 6.4, 7.55], [6.623, 4.797, 9.68], [5.429, 10.668, 10.262], [8.029, 3.178, 0.624], [2.577, 6.115, 4.36], [5.432, 3.366, 1.099], [10.244, 8.789, 8.644], [2.768, 6.372, 0.674], [4.281, 7.986, 2.701], [8.885, 10.346, 5.753], [9.339, 9.604, 0.804], [8.033, 3.192, 7.805], [7.372, 8.494, 6.608], [7.898, 0.389, 9.175], [5.876, 10.692, 4.061], [2.854, 3.952, 2.494], [1.47, 1.707, 1.51], [3.97, 5.251, 9.153], [1.107, 8.193, 3.917], [7.458, 0.59, 1.684], [9.331, 2.228, 5.868], [7.327, 8.572, 9.158], [4.815, 7.928, 9.136], [0.145, 7.425, 0.75], [1.158, 6.085, 9.093], [9.977, 7.594, 5.67], [0.72, 5.345, 6.604], [3.123, 10.086, 4.744], [9.976, 2.419, 2.773], [4.06, 0.537, 1.964], [5.114, 5.553, 3.563], [9.127, 6.072, 7.816], [1.859, 9.55, 1.446], [0.47, 4.326, 1.419], [10.225, 3.714, 9.489], [8.581, 5.984, 0.266], [9.977, 1.306, 0.167], [5.377, 2.546, 8.656], [6.852, 7.371, 4.163], [5.594, 10.208, 7.766], [3.32, 1.096, 9.826], [0.693, 10.545, 6.072], [7.393, 2.709, 4.018], [9.834, 6.088, 3.109], [0.734, 0.267, 9.187], [2.241, 3.596, 10.031], [8.741, 4.675, 5.431], [0.07, 0.026, 3.343], [7.385, 5.155, 2.379], [0.878, 2.727, 7.403], [8.957, 9.081, 3.374], [6.286, 4.122, 6.159], [3.738, 4.293, 6.678], [3.549, 0.696, 7.326], [4.609, 2.405, 4.236], [5.494, 6.012, 0.964], [2.053, 8.113, 7.086], [2.455, 9.112, 9.701], [6.945, 8.127, 1.574], [0.474, 3.97, 4.182], [4.712, 8.082, 6.257], [1.895, 1.956, 4.09]], "Sn": [[9.477, 0.614, 1.968], [10.418, 9.412, 4.742], [5.395, 4.584, 7.898]], "W": [[6.86, 4.515, 0.744], [7.528, 2.738, 5.872], [5.74, 8.371, 7.673], [4.753, 0.889, 8.792], [1.172, 3.165, 2.611], [5.734, 6.955, 2.632]]}}, "run_times": ["melt and quench on the learned potential PET-MAD-S 1.6 (with VASP's single points, to correct its pressure), 6 runs (97 to 101 atoms): 3,490 to 6,107 s each on 16 vCPUs (AMD EPYC).", "r²SCAN+rVV10 relaxation in VASP, 6 runs (97 to 101 atoms): 2,322 to 4,320 s each on 16 vCPUs (AMD EPYC).", "r²SCAN response to a field in VASP, 4 runs (97 to 101 atoms): 2,988 to 3,731 s each on 16 vCPUs (AMD EPYC).", "r²SCAN+rVV10 force constants in VASP, 4 runs (97 to 101 atoms): 690 to 1,239 s each on 16 vCPUs (AMD EPYC, Intel Xeon).", "r²SCAN+rVV10 elastic constants in VASP, 6 runs (97 to 101 atoms): 1,173 to 2,492 s each on 16 vCPUs (AMD EPYC, Intel Xeon).", "HSE06 levels in VASP, 4 runs (97 to 101 atoms): 304 to 359 s each on 16 vCPUs (AMD EPYC).", "r²SCAN optical spectrum in VASP, 4 runs (97 to 101 atoms): 1,687 to 2,620 s each on 16 vCPUs (AMD EPYC)."]}